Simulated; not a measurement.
{"series": "TaBr5* → TaBr4* + Br* on TaSi₂(10-12)", "what_changes": "the layer that covers the face", "about": "These values are gathered from the members' own records, and the series may have further members that aren't given here. A pair of members is compared in the methods that have both. The methods disagree on it if two put it in opposite orders, each by more than any stated margin, and it's otherwise too close to tell if one is within that margin. Signs are counted likewise. A percentage is null where the mean size is within the margin. Agreement between methods doesn't show that they're right.", "quantities": [{"quantity": "the top above the free molecule, in eV", "methods_and_checks": ["Plane-wave PAW DFT. rev-vdW-DF2 made the structures and vibrations, from starts that learned potentials proposed, and r²SCAN+rVV10, optB88-vdW and RPBE are single points on those structures. optB88-vdW is close kin to rev-vdW-DF2, so their agreement shows little. RPBE has no dispersion, so it binds large fragments too weakly, to the slab and to each other. A star marks what is adsorbed. Energies are electronic, with no zero-point energy unless they say so. PET-MAD ran with D3 dispersion. A covered cell keeps its whole layer, and no barrier to getting through that is counted. Against 15 barriers of small molecules on Ru, Rh, Ir and NiAl, derived from measurements (three are those of functionals that match molecular beams, one of them RPBE), the mean absolute error was 0.41 eV (46% of the mean size) in rev-vdW-DF2, 0.50 (55%) in r²SCAN+rVV10, 0.35 (39%) in optB88-vdW and 0.16 (18%) in RPBE. On average rev-vdW-DF2 put the 7 from the gas 0.56 eV (77%) too low, the 5 splittings on the surface 0.29 eV (31%) too low and the 3 recombinations 0.28 eV (22%) too high. In rev-vdW-DF2, 29 differences between them of over 0.2 eV (0.87 on average) were 58% off, and 86% had the right sign. So rev-vdW-DF2 missed our pass mark (0.2 eV and 25%, with differences under 50% off and 85% right in sign). RPBE met it. Trends between faces are barely tested. No measured case had a halogen, a precursor or a large ligand, or was on Mo or a silicide. That check is of clean faces. Among spectators only two values were checked, water's binding among O on Ru and CO's barrier to burning among O on Rh (with 0.44 of a layer, against the measured 0.5), and the mean absolute error was 0.18 eV (20% of the mean size) in rev-vdW-DF2, 0.33 (37%) in r²SCAN+rVV10, 0.18 (21%) in optB88-vdW and 0.27 (30%) in RPBE. These are too few for a pass."], "members": [{"member": "none", "rev-vdW-DF2": -1.98, "r²SCAN+rVV10": -2.01, "optB88-vdW": -1.86, "RPBE": -0.01}, {"member": "N(CH3)2*, 6 in the cell, or 3.9 a nm²", "note": "Its own record lists doubts.", "rev-vdW-DF2": -0.06, "r²SCAN+rVV10": -0.38, "optB88-vdW": -0.28, "RPBE": 1.7}, {"member": "Br*, 10 in the cell, or 6.5 a nm²", "note": "On the lowest proposed path DFT couldn't converge this step's saddle, so the barrier is only an estimate, which may be too high or too low. Its own record lists doubts.", "rev-vdW-DF2": 0.96, "r²SCAN+rVV10": 1.01, "optB88-vdW": 0.78, "RPBE": 2.02}, {"member": "CH3*, 10 in the cell, or 6.5 a nm²", "note": "Its own record lists doubts. ", "rev-vdW-DF2": -0.31, "r²SCAN+rVV10": -0.51, "optB88-vdW": -0.33, "RPBE": 2.94}, {"member": "I*, 10 in the cell, or 6.5 a nm²", "note": "On the lowest proposed path DFT couldn't converge this step's saddle, so the barrier is only an estimate, which may be too high or too low. Its own record lists doubts. ", "rev-vdW-DF2": 0.97, "r²SCAN+rVV10": 0.82, "optB88-vdW": 0.85, "RPBE": 2.2}, {"member": "Cl*, 12 in the cell, or 7.9 a nm²", "note": "Its own record lists doubts. ", "r²SCAN+rVV10": 0.75, "optB88-vdW": 0.45, "RPBE": 1.72}, {"member": "Si*, 18 in the cell, or 11.8 a nm²", "note": "Its own record lists doubts.", "rev-vdW-DF2": -1.42, "r²SCAN+rVV10": -1.57, "optB88-vdW": -1.52, "RPBE": -0.07}, {"member": "H*, 21 in the cell, or 13.8 a nm²", "note": "Its own record lists doubts.", "rev-vdW-DF2": -0.41, "r²SCAN+rVV10": -0.46, "optB88-vdW": -0.54, "RPBE": 0.89}, {"member": "Ta*, 27 in the cell, or 17.7 a nm²", "note": "On the lowest proposed path DFT found no saddle, and its start relaxed straight to the products. Its own record lists doubts. ", "rev-vdW-DF2": -6.8, "r²SCAN+rVV10": -7.66, "optB88-vdW": -6.75, "RPBE": -5.08}]}]}